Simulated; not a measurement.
{"formula": "Sc3PdN", "space_group": "Pm-3m", "property": "orbital make-up of the electronic states", "method": {"name": "r²SCAN, with Löwdin's projections of the states", "program": "our DFT code", "known_error": "In our tests on 61 crystals, our DFT code and VASP agreed within 0.05 eV on a centre and 1 point on a share nine times in ten, but another choice of orbitals often changes a share by 10 to 60% of itself, and typically moves a centre by 0.1 eV, or by 0.3 for an early metal's d and 0.7 for a metal's p."}, "notes": ["Our DFT code projects the states on free atoms' orbitals, made orthogonal by Löwdin's method, and our own script averages over energy, so counts and shares are approximate.", "A shell's centre is the mean energy of the middle 80% of its filled states, over all its element's atoms, and its marks are the means around their 10% and 90% points. Its count includes its share of the bonds, so a formally empty shell has one too.", "What a shell has below the lowest energy that is counted, as in the 2s bands of N, O and F, is left out, so its count can be short.", "Energies are from the Fermi level, and states are counted down to −12 eV. A shell may have gaps between its marks, so its centre is a mean and needn't be a level. Weight in a distant band can pull a mark far out, and the centre too.", "Densities of states are of both spins, and are converged to about 5%, except beside narrow peaks and in dips. Those at the Fermi level are averaged over about 0.1 eV, so beside a steep edge they take in its tail.", "The rest of the states lies in shells that aren't named, such as most elements' outer s, or in no orbital, as between the atoms. Most metals' empty p shells aren't projected on, so their neighbours' counts and shares take in part of that weight.", "The d shell of Sc is wide enough to take in part of the neighbours' states, so its weight in the filled states and at the Fermi level can be too high."], "caution": "The crystal's structure or ground state is in some doubt; see the notes after the results.", "structure": {"cell": {"a": 4.373}, "sites": [["Sc", "3c", 0, 0.5, 0.5], ["Pd", "1a", 0, 0, 0], ["N", "1b", 0.5, 0.5, 0.5]], "relaxed_in": "r²SCAN", "starting_structure": "a calculated one from the Alexandria database"}, "values": {"filled_shells": {"Sc 3d": {"electrons_per_atom": 1.7, "centre_eV": -2.1, "lower_mark_eV": -4.9, "upper_mark_eV": -0.2}, "Pd 4d": {"electrons_per_atom": 9.3, "centre_eV": -2.97, "lower_mark_eV": -3.5, "upper_mark_eV": -2.5}, "N 2p": {"electrons_per_atom": 4.3, "centre_eV": -4.38, "lower_mark_eV": -5.4, "upper_mark_eV": -3.0}}, "states_at_the_fermi_level_per_eV_per_atom": 0.8, "mean_states_per_eV_per_atom_in_ranges_from_the_fermi_level": {"−1.5 to 0 eV": 0.51, "−0.3 to 0 eV": 0.96, "0 to 0.3 eV": 0.58, "0 to 1.5 eV": 0.69}, "shares_at_the_fermi_level_percent": {"Sc 3d": 66, "Pd 4d": 6, "N 2p": 1, "the rest": 27}, "states_at_the_fermi_level_per_eV_per_atom_of_its_element": {"Sc 3d": 0.89, "Pd 4d": 0.26, "N 2p": 0.032}}, "ground_state": {"method": "r²SCAN", "program": "our DFT code", "energy_above_hull_meV_per_atom": 86, "magnetic_order": "ferromagnetic"}, "notes_on_the_results": {"notes": ["Within 1.5 eV of the Fermi level the density of states, per eV and atom and averaged over about 0.1 eV, is highest (1.15) at +0.45 eV. It stays above half of that from +0.23 to +0.62 eV. Within 1.5 eV of the Fermi level it is lowest (0.15) at the lower end of that range.", "The remaining notes are on the crystal's structure and ground state.", "DFT often gives a metal weak moments that the real one lacks, so this one's may not be real."]}, "run_times": {"this_property": ["Our DFT code, r²SCAN single point with density of states, 2 runs (5 atoms, 15×15×15 k-mesh for the density of states, spin-polarised): 35 s (8×8×8 k-mesh) and 54 s (12×12×12 k-mesh) on 4 vCPUs (Intel Xeon)."]}}